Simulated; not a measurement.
{"film": "amorphous In–Zn oxide (In:Zn = 5:1)", "defect": "two H in an oxygen vacancy", "method": "Plane-wave PAW DFT in VASP 6.6.1, with the potentials In_d, Ga_d_GW, Zn, O and H, at 450 eV, in a periodic amorphous cell of about 72 metal atoms, made self-consistent at the one k-point (¼, ¼, ¼). Each run begins with a rough one in PBEsol, which in a charged cell gives a BRMIX warning, as it starts from neutral atoms. Every run is a single point at a structure that r²SCAN relaxed in our DFT code, in a cell that a learned potential had quenched. A defect's structure is a minimum from a search about one site. It needn't be the lowest there, nor its charge the stable one. The cell has one defect for about 100 O, and a uniform background cancels any charge. Its O are matched to the perfect film's by the least movement, which also names any vacant site, and a distance from the defect is from the nearest of that site and its H. r²SCAN and LAK are meta-GGAs, and HSE06 is a screened hybrid. A shift is a core electron's binding energy, as XPS sees it, less its element's mean in the perfect cell. An initial-state shift has no hole, and is that of the depth of r²SCAN's 1s level, for the metals too. A shift with the hole comes from the cost in total energy of taking an electron from one atom's O 1s, In 3d, Ga 2p or Zn 2p shell and out of the cell, while the valence electrons relax, without spin, and the atoms and the other core electrons are held. That cost less the 1s level's depth is set against its mean over eight O, or two atoms of that metal, drawn at random from the perfect cell, and the difference is added to the initial-state shift. A defect's cell is aligned with the perfect one on the levels of the half of the atoms that lie furthest from the defect. The atoms described are any hydroxyl's O, the nearest metal to any H on metal and, where electrons are trapped, the nearby metal or pair of metals whose spheres gain most s electrons in r²SCAN. Beside an H, those must also match the metals that hold the electrons in our DFT code. If that leaves no O or no metal, the most changed one is added, which is that within 4 Å whose 1s level the defect moves most, up or down. In, Ga and Zn count as bonded to O within 2.65, 2.35 and 2.5 Å, and to H within 2.45, 2.2 and 2.25, and H to O within 1.3.", "film's_making": "The film is modelled by 7 cubic, periodic and stoichiometric cells of 174 atoms, with no surface and no hydrogen of their own. A learned potential cooled each from a melt, at 30 K/ps from 1,900 to 700 K, at no pressure. Most compositions were cooled more slowly, but those like this one then tend to crystallise. 1 more of this film's cells was dropped for beginning to crystallise. r²SCAN relaxed the cells to zero pressure, though a cube keeps a shear stress of about 1 GPa, and aged them: it put a vacancy (neutral, and +2) or a proton at each O, or a hydride beside each metal atom, relaxed, undid that and relaxed again, and kept any form that was over 0.04 eV lower with no O–O or metal–metal bond. A wider search can still find lower ones. A sputtered or ALD film isn't made so, and its structure may differ.", "known_errors": "An initial-state shift can have the wrong sign beside a defect: in our first 450 or so defects, r²SCAN's hole added 0.4 to 1.0 eV at a hydroxyl, and took 0.3 to 1.0 eV from a metal with trapped electrons, 0.2 ± 0.1 from a hydride's metal and 0.1 ± 0.2 from an O beside a vacancy. Beside a charged defect that was alone, with no free carriers, the shifts would be roughly 0.2 eV higher for each positive charge and lower for each negative one, which can be 100% of them, and that isn't added. The few drawn atoms leave the zero of the shifts with a hole unsure by about 0.04 eV, or 8% of a shift of 0.5 eV. In five defects' cells, a cutoff of 600 eV or four k-points moved r²SCAN's shifts by at most 0.01 eV, or 2% of their mean size. Between gases, such shifts were within about 5% of those of PySCF with all electrons, though each metal had only two or three gases. No larger cell was tried, and no second code has repeated a film.", "lab_check": "Against hydroxyls' measured O 1s shifts in eight crystalline hydroxides and oxyhydroxides, r²SCAN's were 14% (0.16 eV) off on average, mostly too small, which passes our bar of 25%. LAK's and HSE06's were 12% off. In amorphous InGaZnO₄, ZnGa₂O₄ and ZnAl₂O₄, seven separations of O 1s from a metal's line, less the same in that metal's own oxide, were 92% (0.23 eV) off in r²SCAN, which misses that bar, though the sources themselves scatter by 0.1 to 0.3 eV. The shifts of metal–metal bonds in GaSe and InSe had the right sign and were 33% too small, but are too few for a test. No shift at a vacancy or a hydride was checked.", "series": "XPS shifts: pairs of H in oxygen vacancies in amorphous In–Zn oxide (In:Zn = 5:1)", "cell": {"name": "cell 7, site 101", "atoms_with_no_defect": "In60 Zn12 O102", "side_Å": 13.26, "film's_density_g/cm³": 6.63}, "charge": "+2", "hydrogen_is": "one H on metal and a hydroxyl", "metals_about_the_vacant_site_in_the_perfect_film": "In3", "atoms_within_4_Å_of_the_defect_or_described_below,_by_their_numbers_in_this_cell,_xyz_in_Å": "the vacant site: 0.04 -0.06 0.20; H 173: 0.00 0.00 0.00; H 174: -0.40 2.88 -2.68; O 123: 0.34 2.22 -2.56; O 136: -1.66 4.07 -2.62; In 22: 0.29 1.73 -0.47; In 37: -0.26 -1.45 -1.49; O 74: -1.55 1.96 -4.54; O 156: 1.87 -1.10 -1.07; O 119: 0.98 4.72 -3.78; In 20: 2.15 3.47 -2.63; O 92: -1.84 1.72 -0.81; In 32: 2.38 -1.12 0.99; In 42: -2.39 0.87 -2.80; In 36: -2.11 3.94 -4.72; O 115: 0.96 -1.82 2.27; O 160: -2.43 -0.91 -1.25; In 57: -0.56 5.83 -2.78; In 59: 0.19 0.78 -4.70; In 7: -3.03 0.32 0.38; O 100: -0.96 -2.98 0.02; O 80: 0.71 5.12 -0.82; O 91: 0.45 2.86 1.26; In 56: -3.07 3.53 -1.13; O 134: 2.81 0.88 1.52; O 135: -2.32 1.14 2.11; In 50: -0.97 -2.44 2.30; O 93: 2.51 1.99 -1.14; O 164: -2.82 -1.65 1.60; Zn 71: 2.73 0.25 -2.28; O 84: -0.88 -0.72 -3.40; O 171: -4.04 2.05 -2.28; O 151: 1.99 0.09 -4.05; In 41: -1.41 2.92 2.32; O 152: -1.50 6.08 -4.72", "atoms": [{"line": "O 1s of atom 123", "is": "a hydroxyl's O", "neighbours_(and_how_many_O_each_metal_has)": "In at 2.14 Å (4 O), In at 2.20 Å (5 O), In at 2.58 Å (6 O); H at 1.002 Å", "from_the_defect_Å": 1.0, "in_the_perfect_film": "Zn at 2.05 Å (4 O), In at 2.15 Å (5 O), In at 2.17 Å (5 O), In at 2.35 Å (6 O)", "moved_from_there_Å": 0.96, "initial-state_shift_in_r²SCAN_eV": 0.8, "of_which_the_change_from_the_perfect_film_eV": 0.59, "shift_with_the_hole_eV": {"r²SCAN": 1.33, "LAK": 1.47, "HSE06": 1.32}}, {"line": "In 3d of atom 22", "is": "the nearest metal to an H on metal", "neighbours": "O at 2.07, 2.14, 2.16 and 2.33 Å; H at 1.81 Å; nearest metal Zn at 3.30 Å", "from_the_defect_Å": 1.81, "in_the_perfect_film": "O at 2.10, 2.10, 2.13, 2.15 and 2.30 Å; nearest metal Zn at 3.11 Å", "moved_from_there_Å": 0.15, "initial-state_shift_in_r²SCAN_eV": 0.81, "of_which_the_change_from_the_perfect_film_eV": 0.6, "shift_with_the_hole_eV": {"r²SCAN": 0.62, "LAK": 0.63, "HSE06": 0.64}}], "other_atoms_within_4_Å": {"columns": "the atom (and its neighbours), its distance from the defect in Å, its initial-state shift in r²SCAN, and the change in that from the perfect film, in eV", "rows": ["O 136 (In3) 1.73 -0.37 0.48", "In 37 (5 O and 1 H, was 6 O) 2.09 0.65 0.22", "O 74 (In3) 2.37 -0.35 0.07", "O 156 (In3Zn) 2.42 0.44 -0.01", "O 119 (In3) 2.54 -0.46 0.17", "In 20 (5 O) 2.62 0.00 0.15", "O 92 (In4) 2.63 0.01 -0.02", "In 32 (5 O) 2.69 0.14 0.20", "In 42 (6 O) 2.84 -0.14 0.09", "In 36 (5 O) 2.86 -0.03 0.17", "O 115 (In3) 2.87 -0.31 0.02", "O 160 (In4) 2.88 0.15 0.13", "In 57 (6 O) 2.96 -0.16 0.42", "In 59 (6 O) 2.97 -0.01 0.19", "In 7 (5 O) 3.07 0.05 0.00", "O 100 (In3Zn) 3.09 0.41 0.09", "O 80 (In3Zn) 3.11 0.33 0.48", "O 91 (In3Zn) 3.13 0.51 0.49", "In 56 (6 O) 3.15 -0.46 0.12", "O 134 (In4) 3.21 0.18 0.05", "O 135 (In3) 3.27 -0.09 0.04", "In 50 (5 O) 3.33 -0.20 0.02", "O 93 (In3Zn) 3.40 0.82 0.70", "O 164 (In4) 3.56 0.14 -0.02", "Zn 71 (4 O) 3.57 0.02 -0.01", "O 84 (In4) 3.59 0.24 0.05", "O 171 (In3) 3.75 -0.56 0.01", "O 151 (InZn2) 3.92 -0.39 0.11", "In 41 (5 O) 3.94 -0.03 0.19", "O 152 (In4) 3.95 0.18 0.23"]}, "initial-state_shifts_in_r²SCAN_of_the_cell's_100_O_other_than_a_hydroxyl's": {"mean_change_from_the_perfect_film_of_the_18_within_4_Å_eV": 0.17, "greatest_eV": {"here": 0.82, "at_the_same_sites_in_the_perfect_film": 0.73}, "number_over_+0.8_eV": {"here": 1, "at_the_same_sites_in_the_perfect_film": 0}}, "rough_addition_to_the_shifts_beside_the_defect_if_it_were_alone,_with_no_background_or_free_carriers,_as_a_point_charge_in_the_film's_calculated_static_permittivity_eV": 0.34, "mean_seconds_for_one_hole_on_16_vCPUs,_with_the_last_two_starting_from_r²SCAN's_orbitals": {"the start in PBEsol": 242, "r²SCAN": 348, "LAK": 506, "HSE06": 2836}, "run_times": ["r²SCAN ground state, with core levels and field gradients, in VASP, 2 runs (174 to 175 atoms): 468 to 652 s each on 16 vCPUs (Intel Xeon).", "single points with a core hole in r²SCAN, then LAK, then HSE06, in VASP, 2 runs (175 atoms): 3,405 to 4,461 s each on 16 vCPUs (AMD EPYC, Intel Xeon).", "LAK ground state, with core levels and field gradients, in VASP (175 atoms): 980 s on 16 vCPUs (Intel Xeon).", "HSE06 ground state, with core levels and field gradients, in VASP (175 atoms): 2,519 s on 16 vCPUs (Intel Xeon)."]}